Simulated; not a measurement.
{"formula": "Ba3CeRu2O9", "space_group": "P6_3/mmc", "property": "Bader charges", "method": {"name": "r²SCAN, with Bader's analysis of the density", "program": "our DFT code", "known_error": "In our tests on over 100 crystals, our DFT code's and VASP's mean charges of an element differed by 0.01 e in the median, and by about 0.3 e at most, in perchlorates, where our DFT code's match a calculation with all the electrons."}, "notes": ["Sites are numbered by element in the order of the structure's list, and are given only where an element's atoms differ by 0.05 e or more.", "A Bader charge is not an oxidation state: in a salt it's usually smaller, and in an alloy it also counts how the atoms share the space.", "Our own script averages the atoms' charges, and gives any maximum of the density on a bond between two like atoms of a non-metal or metalloid to those atoms.", "The remaining notes are on the crystal's structure and ground state.", "r²SCAN can choose the wrong magnetic order, or give one to a crystal that really has none."], "caution": "The crystal's structure or ground state is in some doubt; see the notes after the results.", "structure": {"cell": {"a": 5.907, "c": 14.654}, "sites": [["Ba", "2b", 0, 0, 0.25], ["Ba", "4f", "1/3", "2/3", 0.1002], ["Ce", "2a", 0, 0, 0], ["Ru", "4f", "1/3", "2/3", 0.6658], ["O", "6h", 0.5096, 0.0192, 0.25], ["O", "12k", 0.1756, 0.3512, 0.5886]], "relaxed_in": "r²SCAN", "starting_structure": "a measured one from the Crystallography Open Database"}, "values": {"mean_charges_e": {"Ba": 1.61, "Ce": 2.27, "Ru": 1.78, "O": -1.18}, "charges_of_unlike_sites_e": {"O1": -1.14, "O2": -1.21}, "mean_basin_volumes_Å3": {"Ba": 22.9, "Ce": 14.9, "Ru": 10.3, "O": 13.0}}, "ground_state": {"method": "r²SCAN", "program": "our DFT code", "energy_above_hull_meV_per_atom": 0, "magnetic_order": "antiferromagnetic"}, "notes_on_the_results": {"notes": ["The remaining notes are on the crystal's structure and ground state.", "A distortion to a lower symmetry shifts atoms by up to 0.05 Å, which is averaged out in the structure that is given.", "Without a U, the gap in r²SCAN of a compound with moments on an open d shell can be several times too narrow.", "The ground state leaves out spin–orbit coupling, which is strong on Ru, and can change or remove the moments, and with them the order and any gap."]}, "run_times": {"this_property": ["Our DFT code, r²SCAN single point with Bader charges (60 atoms, 48 k-points, spin-polarised): 5.2 min on 16 vCPUs (AMD EPYC)."]}}